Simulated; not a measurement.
{"formula": "SrO", "space_group": "Fm-3m", "property": "point defect", "of": {"defect": "interstitial H"}, "method": {"name": "r²SCAN supercell at one k-point, searched from several starting structures in PBEsol, corrected for its size, and set against HSE06's band edges", "program": "VASP 6.6.1, with our DFT code for the band edges and the permittivity, and pydefect 0.10.1 for the correction", "known_error": "Hydrogen's levels were 0.07 eV from measured ones on average in eight semiconductors, though in wide gaps it came out deep where a shallow state is also seen; formation energies were 0.5 eV off for Schottky and Frenkel pairs, nearly all in halides, and a like calculation of neutral oxygen vacancies was 0.8 eV off."}, "notes": ["Charges from +1 to −1 were calculated, in a supercell of 54 atoms whose images lie 10.9 Å apart. There, at one mean-value k-point, away from Γ, VASP relaxed nine defect structures with PBEsol, and then, with r²SCAN, the best at each charge that the defect held. A relaxation stops, often at its first step in the second functional, once it is predicted to gain under 4 meV more in the first or 8 meV in the second, and that gain is counted. One that runs out of steps may have up to 50 meV left. The size correction (after Kumagai and Oba) uses a static permittivity of 17.0.", "The remaining notes are on the crystal's structure and ground state.", "The gap in r²SCAN is typically 20 to 30% too narrow, by our tests."], "caution": "Some of these results are doubtful; see the notes after them.", "structure": {"cell": {"a": 5.16}, "sites": [["Sr", "4a", 0, 0, 0], ["O", "4b", 0.5, 0.5, 0.5]], "relaxed_in": "r²SCAN", "starting_structure": "a measured one from the Crystallography Open Database"}, "values": {"host_band_gap_eV": 4.8, "stable_charges": [1, -1], "transition_levels": [{"charges": "+1/-1", "above_valence_band_eV": 3.39, "below_conduction_band_eV": 1.41}], "formation_energy_with_fermi_level_at_valence_band_top_eV": {"+1": -1.24, "-1": 5.54}, "formation_energy_with_fermi_level_in_mid_gap_eV": 1.16, "growth_for_these_energies": {"favours_the_defect": "most", "chemical_potentials_from_elements_at_0_K_eV": {"H": -0.71}, "in_equilibrium_with": ["H₂ gas at 1000 K and 1 bar"]}}, "ground_state": {"method": "r²SCAN", "program": "our DFT code", "energy_above_hull_meV_per_atom": 0, "magnetic_order": "none"}, "notes_on_the_results": {"notes": ["Aligned by the mean electrostatic potential, HSE06's valence-band top lies 0.74 eV below r²SCAN's, and its conduction-band bottom 0.31 eV above r²SCAN's, whose gap is 3.75 eV with the supercell's settings. Unless it is said below, a deep level stays put while those edges move, so its depth changes by that edge's shift.", "The level (+1/−1) takes more than one electron at once (negative U), and there the charge 0 lies 0.53 eV higher with its electron self-trapped (and its self-interaction taken out).", "At a charge of +1, it has 1 O at 0.96 Å. At a charge of −1, it has 4 Sr at 2.19 Å and 4 O at 2.46 Å.", "These further numbers aren't settled. The distortion that traps the electron costs 2.27 eV, so that its light would peak at 1.65 eV.", "With the Fermi level at the valence-band top, the formation energy is 2.69 eV at a charge of 0. By these runs that charge is never stable.", "H₂ is taken as no richer than at 1000 K and 1 bar, and all else is at 0 K. Steam and hydrogen's other gaseous compounds are counted only as solids at 0 K, so in a crystal that hydrogen reduces easily the true formation energy is higher. With the Fermi level less than 1.24 eV above the valence-band top its energy is below zero, so it would form until it had pushed the Fermi level back.", "Only the nearest neighbours are listed, so longer bonds may be left out. HSE06 often makes so wide a gap too narrow, by a few tenths of an eV or, in the widest, by over 2 eV, so levels may lie further from one edge or both than is given, and one just inside the true gap may be missed. The edges' error also passes into the formation energies of charged states, and of those with a shallow or localised carrier.", "The remaining notes are on the crystal's structure and ground state.", "Learned potentials relaxed some other structures of this formula and put them higher, and DFT didn't calculate them, so one may still be lower."]}, "run_times": {"this_property": ["Our DFT code, r²SCAN single point (2 atoms, 7×7×7 k-mesh): 2 s on 4 vCPUs (AMD EPYC).", "Our DFT code, HSE06 single point with band energies (2 atoms, 5×5×5 k-mesh, bands at 2 k-points): 4 s on 16 vCPUs (AMD EPYC).", "Our DFT code, r²SCAN single point with band energies (2 atoms, 8×8×8 k-mesh, bands at 4 k-points): 2 s on 4 vCPUs (AMD EPYC).", "Our DFT code, r²SCAN DFPT Γ-point phonons, permittivity and Born charges with their ground state (2 atoms, 7×7×7 k-mesh, 7×7×7 k-mesh for the density and further k-points of its own for the field's response): 7 s on 4 vCPUs (AMD EPYC).", "pydefect, finite-size charge corrections, 13 runs: 2 to 4 s each on 4 vCPUs, summing to 31 s.", "Its runs, timed or not, include those on the perfect crystal, and any on an element, but not those behind its hull of competing phases."]}}